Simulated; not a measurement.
{"formula": "Cs3AlSb2", "space_group": "Ibam", "property": "Mössbauer parameters", "of": {"nucleus": "121Sb"}, "method": {"name": "r²SCAN+rVV10", "program": "dft", "known_error": "In our tests its isomer shifts missed 16 measured ones by 0.5 mm/s on average, and its quadrupole couplings missed 83 measured ones of various elements, three of them Sb's, by 10% in the median."}, "notes": ["The parameters are for atoms at rest. Velocities are for the γ ray of 37.13 keV. The coupling is eQVzz, for the ground level's tabulated quadrupole moment Q of −543 mb (Stone, IAEA, INDC(NDS)-0833, 2021).", "The isomer shift is against InSb, from the density at the nucleus by a straight line that is fitted to the measured shifts of 16 sites. In our tests that line put InSb itself at +0.47 mm/s, and not at zero. How well it ranks similar crystals hasn't been tested.", "Spin–orbit coupling is left out, which can move the gradients at and beside Sb. In our tests it moved some heavy elements' by next to nothing, and Bi's in Bi₂Se₃ by over half.", "The remaining notes are on the crystal's structure and ground state.", "Without spin–orbit coupling, a narrow gap in r²SCAN+rVV10 of a compound of Sb, Te, Hg or Tl can be too wide as well as too narrow."], "values": {"sites": {"Sb": {"isomer_shift_mm_per_s": 0.79, "quadrupole_coupling_mm_per_s": 8.07, "Vzz_1e21_V_per_m2": -18.4, "asymmetry": 0.31, "Vzz_axis": "at 89° to its shortest bond (to Al)"}}}, "structure": {"cell": {"a": 8.883, "b": 16.055, "c": 7.36}, "sites": [["Cs", "4a", 0, 0, 0.25], ["Cs", "8j", 0.2209, 0.3279, 0], ["Al", "4b", 0.5, 0, 0.25], ["Sb", "8j", 0.1678, 0.5887, 0]], "relaxed_in": "r²SCAN+rVV10", "starting_structure": "a calculated one from the Open Quantum Materials Database"}, "ground_state": {"method": "r²SCAN+rVV10", "program": "dft", "energy_above_hull_meV_per_atom": 17, "magnetic_order": "none"}, "notes_on_the_results": {"notes": ["By Löwdin's projections, Sb's valence shell holds 1.53 s and 3.80 p electrons, of which the p orbital along the axis of Vzz holds 1.40 electrons, and the two across it 1.20 each on average. These counts move charge from anions to cations, so they compare only between sites with like neighbours, and to about 0.03 electron. In our tests such counts followed large changes of a gradient, but not always those of about 10%. In a few test crystals an s electron was worth about −19 mm/s of shift, and a p electron +1."]}, "run_times": {"this_property": ["r²SCAN+rVV10 single point with electric field gradients (12 atoms, 75 k-points): 65 s on 4 vCPUs (Intel Xeon).", "r²SCAN+rVV10 single point (12 atoms, 75 k-points): 84 s on 4 vCPUs (Intel Xeon).", "Together these used 9.9 vCPU-minutes."]}}